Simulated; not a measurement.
{"formula": "Sr2(PO4)I", "space_group": "P2_1/c", "property": "relaxed structure and formation energy", "method": {"name": "r²SCAN", "program": "dft", "known_error": "On oxides and halides in our tests, it missed measured formation enthalpies by 0.07 eV per atom and volumes by 1% on average. Its competing phases and elements may have used one too. Put on one zero, their energies agreed within 0.13 meV per atom in nine of ten, but about one magnetic run in fifty ended in another state."}, "notes": ["A learned potential took the relaxation's first steps, and DFT finished it. No distortion of lower symmetry was looked for, except any that an order of spins or orbitals brings, so the crystal may be unstable against one.", "The values with spin–orbit coupling rest on a further run, with no atom moved. All the others leave it out.", "The hull is built from a list of measured and predicted phases of these elements, in the same method. Most of those were relaxed by a learned potential and then loosely by DFT, which in a few left the potential's cell as it was.", "A label such as Sr1 counts that element's sites, in the structure's order.", "Our list of phases has no other structure of this formula, so none was compared.", "The gap in r²SCAN is typically 20 to 30% too narrow, by our tests.", "With spin–orbit coupling a gap in r²SCAN is usually too narrow, so it needn't be nearer the real one than the gap without."], "caution": "Some of these results are doubtful; see the notes after them.", "structure": {"cell": {"a": 9.157, "b": 8.93, "c": 8.436, "beta": 112.09}, "sites": [["Sr", "4e", 0.1475, 0.1954, 0.0381], ["Sr", "4e", 0.2463, 0.6718, 0.9495], ["P", "4e", 0.0415, 0.5531, 0.2417], ["O", "4e", 0.0684, 0.1121, 0.7113], ["O", "4e", 0.1039, 0.5824, 0.4365], ["O", "4e", 0.1238, 0.6656, 0.1646], ["O", "4e", 0.139, 0.0825, 0.3346], ["I", "4e", 0.4912, 0.0998, 0.743]], "relaxed_in": "r²SCAN", "before_relaxation": {"source": "a calculated one from the Materials Project", "space_group": "P2_1/c", "cell": {"a": 9.225, "b": 9.02, "c": 8.541, "beta": 112.51}, "sites": [["Sr", "4e", 0.1485, 0.1951, 0.0409], ["Sr", "4e", 0.2473, 0.6711, 0.9514], ["P", "4e", 0.0445, 0.5535, 0.2427], ["O", "4e", 0.0722, 0.1118, 0.7141], ["O", "4e", 0.1041, 0.5829, 0.4372], ["O", "4e", 0.1296, 0.665, 0.1691], ["O", "4e", 0.1371, 0.0829, 0.338], ["I", "4e", 0.4933, 0.0962, 0.7436]]}}, "values": {"formation_energy_eV_per_atom": -2.961, "energy_above_hull_meV_per_atom": 0, "cohesive_energy_eV_per_atom": 5.41, "band_gap_eV": 4.95, "gap_is_direct": true, "least_direct_gap_eV": 4.95, "density_g_per_cm3": 4.13, "volume_Å3_per_atom": 19.98, "magnetic_order": "none", "formation_energy_with_spin_orbit_eV_per_atom": -2.958, "band_gap_with_spin_orbit_eV": 4.69, "least_direct_gap_with_spin_orbit_eV": 4.69, "dimensions_of_bonding": 3, "is_polar": false, "nearest_neighbours_Å": {"P–O": 1.53, "Sr–O": 2.47, "Sr–I": 3.43}, "neighbours": {"Sr1": "7 O at 2.53 to 2.73 Å, 2 I at 3.49 and 4.09 Å and 1 Sr at 3.83 Å [2 more O at 4.09 to 4.15 Å]", "Sr2": "5 O at 2.47 to 2.74 Å and 3 I (1 at 3.43, 1 at 3.46 and 1 at 3.59 Å)", "P": "4 O (1 at 1.53, 1 at 1.54 and 2 at 1.55 Å)", "O1, O2, O3 and O4": "1 P at 1.53 to 1.55 Å and 3 Sr at 2.47 to 2.74 Å", "I": "5 Sr (4 at 3.43 to 3.59 and 1 at 4.09 Å)"}, "shortest_distances_of_other_pairs_Å": {"Sr–P": 3.19}, "lowest_mixture_of_other_formulas": [{"formula": "Sr3(PO4)2", "space_group": "R-3m", "share_of_atoms": 0.812, "formation_energy_eV_per_atom": -3.162, "structure_is_from": "the Materials Project"}, {"formula": "SrI2", "space_group": "Pnma", "share_of_atoms": 0.188, "formation_energy_eV_per_atom": -1.956, "structure_is_from": "the Materials Project"}], "energy_above_that_mixture_meV_per_atom": -25}, "notes_on_the_results": {"notes": ["Through its 7 O and 2 I, Sr1 shares a face with 1 Sr, edges with 8 Sr and 3 P, and corners with 3 Sr and 1 P. Through its 5 O and 3 I, Sr2 shares a face with 1 Sr, edges with 8 Sr and 2 P, and corners with 3 Sr and 1 P. Through its 4 O, P shares edges with 5 Sr, and corners with 2 Sr.", "The formation energy is relative to fcc Sr (ferromagnetic in r²SCAN, unlike the real metal; the moments lower that metal by about 8 meV per Sr atom), black P (measured enthalpies usually start from red P or else from white P, which lies higher), O₂ molecules and solid I₂.", "The relaxed crystal is itself among the listed phases, one from the Materials Project, and the Materials Project or the COD lists a sample in its space group.", "No moments survive from a start with parallel spins.", "The band gap is direct, at Γ. The valence bands are as high at the zone-boundary point k = (0.5, 0, 0), to within 0.01 eV. Here k is in the reciprocal axes of the conventional cell.", "Its band edges weren't searched for again with spin–orbit coupling, so its gap with that may be too wide."]}, "run_times": {"relaxation_and_ground_state": ["The learned potential PET-MAD, first guess at the structure, which DFT may not use (32 atoms): 14 s on 4 vCPUs (Intel Xeon).", "r²SCAN single point, 2 runs (32 atoms): 11 s (16 k-points, spin-polarised) and 12 s (72 k-points) on 16 vCPUs (AMD EPYC).", "r²SCAN single point (32 atoms, 12 k-points): 19 s on 4 vCPUs (AMD EPYC).", "r²SCAN relaxation (32 atoms, 16 k-points, 5 steps): 15 s on 16 vCPUs (AMD EPYC).", "r²SCAN single point with band energies, 2 runs (32 atoms, 16 k-points): 15 s (bands at 20 k-points) and 35 s (bands at 69 k-points) on 16 vCPUs (AMD EPYC).", "r²SCAN+SOC single point with band energies (32 atoms, 12 k-points, bands at 14 k-points): 44 s on 16 vCPUs (AMD EPYC).", "Together these used 37 vCPU-minutes."]}}